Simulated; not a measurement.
{"formula": "Cu2CdGeTe2Se2", "space_group": "Fmm2", "property": "point defect", "of": {"defect": "Ge vacancy"}, "method": {"name": "HSE06 supercell at one k-point, with the atoms held where r²SCAN+rVV10 left them after a search in PBEsol, and corrected for its size", "program": "VASP 6.6.1, with our DFT code for the band gap and the permittivities, and pydefect 0.10.1 for the correction", "known_error": "This sort of defect wasn't checked systematically, but donors' levels deeper than 0.1 eV were 0.3 eV from measured ones on average, and anion vacancies' 0.5 eV; those tests had no host whose gap r²SCAN closes."}, "notes": ["The remaining notes are on the crystal's structure and ground state.", "r²SCAN+rVV10 puts Cu's and Ag's filled d levels too high, so such a compound's gap is typically 0.6 to 1.1 eV too narrow, and can close."], "caution": "Some of these results are doubtful; see the notes after them.", "values": {"host_band_gap_eV": 0.61}, "structure": {"cell": {"a": 8.407, "b": 8.452, "c": 11.439}, "sites": [["Cu", "8b", 0.25, 0.25, 0], ["Cd", "4a", 0, 0, 0.2255], ["Ge", "4a", 0, 0, 0.732], ["Te", "8c", 0, 0.2381, 0.8752], ["Se", "8d", 0.2285, 0, 0.6016]], "relaxed_in": "r²SCAN+rVV10", "starting_structure": "a calculated one from the Open Quantum Materials Database"}, "ground_state": {"method": "r²SCAN+rVV10", "program": "our DFT code", "energy_above_hull_meV_per_atom": 30, "magnetic_order": "none"}, "notes_on_the_results": {"notes": ["Charges from +2 to −4 were calculated, in a supercell of 48 atoms whose images lie 11.0 Å apart. There, at one mean-value k-point, away from Γ, VASP relaxed 37 defect structures with PBEsol, and then, with r²SCAN+rVV10, the best at each charge that the defect held. A relaxation stops, often at its first step in the second functional, once it is predicted to gain under 4 meV more in the first or 8 meV in the second, and that gain is counted. One that runs out of steps may have up to 50 meV left. The size correction (after Kumagai and Oba) uses a static permittivity of 12.8 to 13.6 by axis, from our DFT code's perturbation theory with r²SCAN. That functional gives this crystal a direct gap of only 0.06 eV, so the permittivity is a rough one, from a coarse k-mesh that avoids the points of high symmetry.", "VASP then ran HSE06 on six of the defect's structures and on the perfect cell, with the atoms held. Those are the states that were stable in r²SCAN or might become so, and the hybrid hasn't tested any other charge. The valence-band top is the perfect cell's highest level, moved by r²SCAN's step from its k-point to the true top, and the gap of 0.6 eV is HSE06's by our DFT code. Spin–orbit coupling is left out, and may narrow that gap by up to a few tenths of an eV.", "As the Fermi level rises through the gap, the defect's charge seems to go from +2 to +1, then −2. (+2/+1) lies 0.19 eV above the valence-band top and 0.42 eV below the conduction-band bottom. (+1/−2) isn't settled: at a charge of 0, a further electron may well be held like the one before it, but this method can't show by how much. Whatever that state's energy, the charges +1 and −1 cross 0.46 eV above the valence-band top and 0.15 eV below the conduction-band bottom, so the donor level is at least that deep. The charge of −2 may not be stable at all, since the state at a charge of 0 may lie lower.", "Counting from the valence-band top, the study from r²SCAN+rVV10's energies, in the same gap, has (+2/−2) unsettled at 0.26 eV; (−2/−3) at 0.53 eV. Not all of that study's levels are settled.", "At a charge of −2, with two unpaired electrons and 46% of the atoms' spin on two Te and one Se, its 2 nearest Se (at first 2.43 Å away) move about 0.1 Å inwards, and its 2 nearest Te (at first 2.59 Å away) move about 0.25 Å inwards. At a charge of +1, with one unpaired electron and 62% of the atoms' spin on one Se and one Te, one Te atom nearby moves 1.9 Å towards the site, and then has 1 Se at 2.59 Å and 1 Te at 2.77 Å. At a charge of +2, one Te atom nearby moves 2.1 Å, into the empty site, and then has 2 Se at 2.68 to 2.71 Å and 1 Te at 2.82 Å.", "At a charge of +2, HSE06 leaves a force of 0.7 eV/Å, net of any in the perfect cell, on an atom, so that state might gain up to some tenths of an eV by relaxing. At a charge of −2 a carrier has a wide orbital, which in so small a cell gains up to 0.11 eV too much by exchange with itself, so it may be bound that much less.", "At a charge of −2 or above, the vacancy's holes can bond the anions around it in many ways. So further starting structures brought those anions together, or moved one towards the empty site. The most promising new structures, if any, were also relaxed in r²SCAN+rVV10, and count where it finds them clearly lower. A still lower one isn't ruled out. That near the valence-band top, and at so high a charge, (+2/+1) may not lie in the gap at all, given the error of the correction for the cell's size.", "These further numbers aren't settled. By HSE06's own states, at +2, +1, 0, −1, −2 and −3, (+1/−2) lies 0.22 eV below the conduction-band bottom, and (+1/0) lies 0.53 eV inside the conduction band. The energy of so spread a hole depends on the cell. At its one k-point, the perfect crystal's highest filled level lies 0.23 eV below the valence-band top, and the hole gains up to 0.11 eV by exchange with itself.", "Each charge's spin was chosen at a k-point that splits degenerate levels, and in PBEsol unless another came close there, so a higher one may be the true one. At a charge of +2 it has in effect become Te on Ge's site beside a vacancy of Te. No barrier to that change was calculated, so a plain vacancy may persist, with other levels. Only the nearest neighbours are listed, so longer bonds may be left out.", "The closed shell at a charge of −4 didn't come out stable, but may be, since in r²SCAN the size correction and the valence-band top's move to HSE06's come to over two thirds of its level's height.", "In r²SCAN+rVV10 the crystal's bands meet or nearly do, so its step to the valence-band top is rough."]}, "run_times": {"this_property": ["Our DFT code, r²SCAN single point, 2 runs (8 atoms): 12 s (4×4×4 k-mesh) and 37 s (432 k-points) on 4 vCPUs (AMD EPYC).", "Our DFT code, r²SCAN single point with band energies (8 atoms, 245 k-points, bands at 183 k-points): 16 s on 16 vCPUs (AMD EPYC).", "Our DFT code, r²SCAN single point with band energies, 3 runs (8 atoms): from 17 s (5×5×5 k-mesh, bands at 4 k-points) to 25 s (245 k-points, bands at 4 k-points) on 4 vCPUs (AMD EPYC), summing to 64 s.", "Our DFT code, HSE06 single point with band energies, 2 runs (8 atoms, 75 k-points): 90 s (bands at 4 k-points) and 1.7 min (bands at 3 k-points) on 16 vCPUs (AMD EPYC).", "Our DFT code, HSE06 single point (8 atoms, 75 k-points): 66 s on 16 vCPUs (AMD EPYC).", "Our DFT code, r²SCAN DFPT permittivity and Born charges with their ground state (8 atoms, 45 k-points): 14 min on 4 vCPUs (AMD EPYC).", "Our DFT code, r²SCAN DFPT Γ-point phonons with their ground state (8 atoms, 45 k-points): 14 min on 16 vCPUs (AMD EPYC).", "pydefect, finite-size charge corrections, 38 runs: 2 to 3 s each on 4 vCPUs, summing to 90 s.", "Its runs, timed or not, include those on the perfect crystal, and the semilocal search for the defect's structures."]}}